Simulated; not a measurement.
{"formula": "Tl4CeTe4", "space_group": "C2/m", "property": "refractive index and optical absorption", "method": {"name": "r²SCAN+rVV10 by independent particles, moved to HSE06's gap, without excitons, local fields, phonons or spin–orbit coupling", "program": "dft", "known_error": "In our tests on 54 crystals with direct gaps over 1.2 eV, it missed the refractive index measured below the gap by 3% on average, while Abbe numbers were about a quarter too high, and absorption near the edge was often only half the measured."}, "notes": ["The onsets share the error of HSE06's gap. In our three tests on gaps that end in an empty f level, HSE06 without spin–orbit coupling lay 0 to 1.1 eV above the measured optical gap.", "Coordinates of k are in the reciprocal axes of the conventional cell.", "The remaining notes are on the crystal's structure and ground state.", "r²SCAN leaves the 4f electron of trivalent Ce at the Fermi level, which can make an insulator a metal. A partly filled 4f shell has several states in r²SCAN, and a calculation can end in one that is up to 0.1 eV per atom above the lowest.", "With spin–orbit coupling a gap in r²SCAN+rVV10 is usually too narrow, so it needn't be nearer the real one than the gap without."], "caution": "Some of these results are doubtful; see the notes after them.", "values": {"refractive_index_at_long_wavelengths": 3.32, "electronic_permittivity": 11.0, "refractive_index_at_589_nm": 3.87, "refractive_index_at_589_nm_by_polarisation": {"at 19° from a": 3.69, "along b": 3.99, "at 49° from c": 3.93}, "birefringence_at_long_wavelengths": 0.049, "birefringence_at_589_nm": 0.304, "abbe_number": null, "onset_of_direct_absorption_at_1_per_μm_eV": 1.34, "onset_above_band_gap_eV": 0.48, "onset_of_direct_absorption_at_10_per_μm_eV": 1.82, "direct_absorption_at_589_nm_per_μm": 22, "efficiency_of_an_ideal_solar_cell_0.5_μm_thick_by_direct_absorption_percent": 18.0}, "structure": {"cell": {"a": 14.636, "b": 4.586, "c": 10.932, "beta": 119.53}, "sites": [["Tl", "4i", 0.1862, 0, 0.7519], ["Tl", "4i", 0.4251, 0, 0.5962], ["Ce", "2a", 0, 0, 0], ["Te", "4i", 0.1746, 0, 0.3059], ["Te", "4i", 0.387, 0, 0.064]], "relaxed_in": "r²SCAN+rVV10", "starting_structure": "a calculated one from the Alexandria database"}, "ground_state": {"method": "r²SCAN+rVV10", "program": "dft", "energy_above_hull_meV_per_atom": 47, "magnetic_order": "none"}, "notes_on_the_results": {"notes": ["Every transition is moved up by 0.74 eV, which makes the least direct gap 1.17 eV, as in HSE06. The band gap in HSE06 is 0.86 eV, and without phonons nothing is absorbed between the two.", "The transition across r²SCAN+rVV10's least direct gap, at a point near k = (0.12, 0, −0.39), is forbidden or nearly so: its Kane energy 2|p|²/m is under 0.01 eV. The first transition at that point whose mean Kane energy is 1 eV or more lies 1.56 eV higher.", "Some polarisation reaches 1 per μm at 1.30 eV, and at 1.56 eV all of them do, a spread of 0.26 eV. The first polarisation lies along b and the last at 8° from a, 90° apart.", "Up to 8 eV, the mean ε₂, smoothed by 0.1 eV, has peaks of 7.8 at 2.1 eV and 18 at 4.1 eV.", "Light of 589 nm lies above the direct gap, so the index there is the real part of a complex one, which we haven't tested and which can change fast with the wavelength. The mean index doesn't rise from 656 nm to 486, where it is 4.10 and 3.51, so it has no Abbe number.", "Sunlight (AM1.5G) offers 52.1 mA/cm² above the band gap of 0.86 eV, of which a film 500 nm thick on a mirror, with no reflection at its front, absorbs 34.5 by direct transitions. With only the radiative loss of a perfect absorber with that gap, a film's efficiency would be 18.0%. With so indirect a gap a real film also absorbs with a phonon's help, as silicon does, and could be far more efficient. That is as uncertain as the absorption near the edge.", "The shift exceeds the gap that it corrects, so the strength of the absorption near the edge is uncertain. If p, d or f levels of Tl and Te form a band edge, spin–orbit coupling mixes them, which can brighten a weak or forbidden transition, though not one that parity forbids, and can shrink the spread between polarisations. r²SCAN+rVV10 misplaces the f levels of Ce, so the transitions from or to them are unreliable.", "Spin–orbit coupling, which is left out, narrows the least direct gap by 0.22 eV, and may move the onsets by as much.", "The remaining notes are on the crystal's structure and ground state.", "In r²SCAN+rVV10, a gap as narrow as this crystal's is often half the real one, or less.", "Its Ce comes out tetravalent, with no moment, which is doubtful in a compound without N, O, F or Cl: in our tests Ce was trivalent in all 30 such compounds that had a gap and a measured structure, though most of their formulas ask for that. So the real crystal, if it exists, may have moments on Ce, and then a narrower gap or none, whatever the method's usual error."]}, "run_times": {"this_property": ["HSE06 single point with band energies (9 atoms, 54 k-points, bands at 8 k-points): 5.1 min on 16 vCPUs (AMD EPYC).", "HSE06 single point (9 atoms, 54 k-points): 2.7 min on 16 vCPUs (AMD EPYC).", "r²SCAN+rVV10 single point with independent-particle optics (9 atoms, 108 k-points, 131 bands, k·p interpolation between the k-points): 2.0 min on 4 vCPUs (Intel Xeon).", "r²SCAN+rVV10 single point with independent-particle optics (9 atoms, 108 k-points, 1 k-point for the optics, 25 empty bands): 1.8 min on 4 vCPUs (Intel Xeon).", "Together these used 2.3 vCPU-hours."]}}